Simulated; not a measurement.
{"formula": "Ba2MgSbAs", "space_group": "Cmc2_1", "property": "refractive index and optical absorption", "method": {"name": "r²SCAN+rVV10 by independent particles, moved to HSE06's gap, without excitons, local fields, phonons or spin–orbit coupling", "program": "dft", "known_error": "In our tests on 54 crystals with direct gaps over 1.2 eV, it missed the refractive index measured below the gap by 3% on average, while Abbe numbers were about a quarter too high, and absorption near the edge was often only half the measured."}, "notes": ["If p, d or f levels of Sb form a band edge, spin–orbit coupling mixes them, which can brighten a weak or forbidden transition, though not one that parity forbids, and can shrink the spread between polarisations.", "The onsets share the error of HSE06's gap. In our tests on 150 semiconductors to which it gave 1 to 4 eV, HSE06 missed the measured gap by 0.3 eV on average, and was up to about 1 eV too narrow in ionic ones.", "Coordinates of k are in the reciprocal axes of the conventional cell.", "The remaining notes are on the crystal's structure and ground state.", "Without spin–orbit coupling, a narrow gap in r²SCAN+rVV10 of a compound of Sb, Te, Hg or Tl can be too wide as well as too narrow.", "With spin–orbit coupling a gap in r²SCAN+rVV10 is usually too narrow, so it needn't be nearer the real one than the gap without."], "caution": "Some of these results are doubtful; see the notes after them.", "values": {"refractive_index_at_long_wavelengths": 2.9, "electronic_permittivity": 8.41, "refractive_index_at_589_nm": 3.71, "refractive_index_at_589_nm_by_polarisation": {"along a": 3.85, "along b": 3.62, "along c": 3.66}, "birefringence_at_long_wavelengths": 0.04, "birefringence_at_589_nm": 0.234, "abbe_number": null, "onset_of_direct_absorption_at_1_per_μm_eV": 1.72, "onset_above_band_gap_eV": 0.34, "onset_of_direct_absorption_at_10_per_μm_eV": 2.21, "direct_absorption_at_589_nm_per_μm": 4.9, "efficiency_of_an_ideal_solar_cell_0.5_μm_thick_by_direct_absorption_percent": 20.9}, "structure": {"cell": {"a": 4.781, "b": 18.314, "c": 7.948}, "sites": [["Ba", "4a", 0, 0.0312, 0], ["Ba", "4a", 0, 0.1958, 0.2936], ["Mg", "4a", 0, 0.4087, 0.1375], ["Sb", "4a", 0, 0.1695, 0.723], ["As", "4a", 0, 0.4449, 0.7957]], "relaxed_in": "r²SCAN+rVV10", "starting_structure": "a calculated one from the Open Quantum Materials Database"}, "ground_state": {"method": "r²SCAN+rVV10", "program": "dft", "energy_above_hull_meV_per_atom": 30, "magnetic_order": "none"}, "notes_on_the_results": {"notes": ["Every transition is moved up by 0.28 eV, which makes the least direct gap 1.69 eV, as in HSE06. The band gap in HSE06 is 1.37 eV, and without phonons nothing is absorbed between the two.", "The transition across r²SCAN+rVV10's least direct gap, at a point near k = (0, 0.44, 0), is weak: its Kane energy 2|p|²/m is 0.37 eV, as a mean over polarisations (0.19 along a, 0.13 along b and 0.77 along c). That is summed over the 2 transitions within about 0.03 eV of the lowest. The first transition at that point whose mean Kane energy is 1 eV or more lies 0.54 eV higher.", "Some polarisation reaches 1 per μm at 1.70 eV, and at 1.85 eV all of them do, a spread of 0.15 eV. By axis, it is first reached at 1.70 eV along a, 1.85 eV along b and 1.70 eV along c.", "Up to 9 eV, the mean ε₂, smoothed, has a peak of 14 at 3.9 eV.", "Light of 589 nm lies above the direct gap, so the index there is the real part of a complex one, which we haven't tested and which can change fast with the wavelength. The mean index rises by 0.3662 from 656 to 486 nm, for an Abbe number of 7.4, which doesn't count, since the crystal absorbs at or near those wavelengths.", "Sunlight (AM1.5G) offers 33.9 mA/cm² above the band gap of 1.37 eV, of which a film 500 nm thick on a mirror, with no reflection at its front, absorbs 21.4 by direct transitions. With only the radiative loss of a perfect absorber with that gap, a film's efficiency would be 20.9%. With so indirect a gap a real film also absorbs with a phonon's help, as silicon does, and could be far more efficient.", "Spin–orbit coupling, which is left out, narrows the least direct gap by 0.13 eV, and may move the onsets by as much."]}, "run_times": {"this_property": ["HSE06 single point with band energies (10 atoms, 48 k-points, bands at 4 k-points): 62 s on 16 vCPUs (AMD EPYC).", "r²SCAN+rVV10 single point with independent-particle optics, 2 runs (10 atoms, 48 k-points): 46 s (1 k-point for the optics, 38 empty bands) and 9.7 min (80 empty bands) on 4 vCPUs (AMD EPYC).", "Together these used 58 vCPU-minutes."]}}